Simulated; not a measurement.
{"formula": "Pd8BiSb2", "space_group": "P-1", "property": "Mössbauer parameters", "of": {"nucleus": "121Sb"}, "method": {"name": "r²SCAN", "program": "dft", "known_error": "In our tests its isomer shifts missed 16 measured ones by 0.5 mm/s on average, and its quadrupole couplings missed 83 measured ones of various elements, three of them Sb's, by 10% in the median."}, "notes": ["The parameters are for atoms at rest. Velocities are for the γ ray of 37.13 keV. The coupling is eQVzz, for the ground level's tabulated quadrupole moment Q of −543 mb (Stone, IAEA, INDC(NDS)-0833, 2021).", "The isomer shift is against InSb, from the density at the nucleus by a straight line that is fitted to the measured shifts of 16 sites. In our tests that line put InSb itself at +0.47 mm/s, and not at zero. How well it ranks similar crystals hasn't been tested.", "Spin–orbit coupling is left out, which can move the gradients at and beside Bi and Sb. In our tests it moved some heavy elements' by next to nothing, and Bi's in Bi₂Se₃ by over half."], "structure": {"cell": {"a": 4.892, "b": 5.773, "c": 7.613, "alpha": 108.57, "beta": 105.94, "gamma": 96.57}, "sites": [["Pd", "2i", 0.1951, 0.9465, 0.3799], ["Pd", "2i", 0.2026, 0.4519, 0.3549], ["Pd", "2i", 0.2722, 0.6272, 0.026], ["Pd", "2i", 0.372, 0.8723, 0.7606], ["Bi", "1a", 0, 0, 0], ["Sb", "2i", 0.2981, 0.3574, 0.6813]], "relaxed_in": "r²SCAN", "starting_structure": "a calculated one from the Alexandria database"}, "values": {"sites": {"Sb": {"isomer_shift_mm_per_s": 1.83, "quadrupole_coupling_mm_per_s": 3.93, "Vzz_1e21_V_per_m2": -8.96, "asymmetry": 0.65, "Vzz_axis": "at 36° to its shortest bond (to Pd)"}}}, "ground_state": {"method": "r²SCAN", "program": "dft", "energy_above_hull_meV_per_atom": 11, "magnetic_order": "none"}, "notes_on_the_results": {"notes": ["By Löwdin's projections, Sb's valence shell holds 1.53 s and 3.31 p electrons, of which the p orbital along the axis of Vzz holds 1.13 electrons, and the two across it 1.09 each on average. These counts move charge from anions to cations, so they compare only between sites with like neighbours, and to about 0.03 electron. In our tests an imbalance of under 0.2 electron followed the gradient poorly. In a few test crystals an s electron was worth about −19 mm/s of shift, and a p electron +1."]}, "run_times": {"this_property": ["r²SCAN single point with electric field gradients, 2 runs (11 atoms): 30 s (560 k-points) and 54 s (1,080 k-points) on 16 vCPUs (AMD EPYC).", "r²SCAN single point (11 atoms, 560 k-points): 34 s on 16 vCPUs (AMD EPYC).", "Together these used 31 vCPU-minutes."]}}